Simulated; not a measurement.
{"formula": "Sc2TeO6", "space_group": "P4_2/mnm", "property": "point defect", "of": {"defect": "F on O's site", "site": ["O", "4f", 0.2889, 0.2889, 0]}, "method": {"name": "HSE06 supercell at one k-point, with the atoms held where r²SCAN left them after a search in PBEsol, and corrected for its size", "program": "VASP 6.6.1, with our DFT code for the band gap and the permittivities, and pydefect 0.10.1 for the correction"}, "notes": ["Charges from +1 to −1 were calculated, in a supercell of 72 atoms whose images lie 9.5 Å apart. There, at one mean-value k-point, away from Γ, VASP relaxed twelve defect structures with PBEsol, and then, with r²SCAN, the best at each charge that the defect held. A relaxation stops, often at its first step in the second functional, once it is predicted to gain under 4 meV more in the first or 8 meV in the second, and that gain is counted. One that runs out of steps may have up to 50 meV left. The size correction (after Kumagai and Oba) uses a static permittivity of 14.7 to 15.6 by axis. Of two sites it is on the one that is lowest at a charge of +1, by 0.11 eV in PBEsol. Its other charges were started only there, and on another site its levels may differ.", "VASP then ran HSE06 on three of the defect's structures and on the perfect cell, with the atoms held. Those are the states that were stable in r²SCAN or might become so, and the hybrid hasn't tested any other charge. The valence-band top is the perfect cell's highest level, moved by r²SCAN's step from its k-point to the true top, and the gap of 4.3 eV is HSE06's by our DFT code. These values leave out spin–orbit coupling, which hardly changes the ground state's gap.", "Only the nearest neighbours are listed, so longer bonds may be left out.", "The remaining notes are on the crystal's structure and ground state.", "The gap in r²SCAN is typically 20 to 30% too narrow, by our tests."], "caution": "Some of these results are doubtful; see the notes after them.", "structure": {"cell": {"a": 4.739, "c": 9.46}, "sites": [["Sc", "4e", 0, 0, 0.3351], ["Te", "2a", 0, 0, 0], ["O", "4f", 0.2889, 0.2889, 0], ["O", "8j", 0.3117, 0.3117, 0.3463]], "relaxed_in": "r²SCAN", "starting_structure": "a calculated one from the Alexandria database"}, "values": {"host_band_gap_eV": 4.35, "stable_charges": [1, -1], "transition_levels": [{"charges": "+1/-1", "above_valence_band_eV": 2.85, "below_conduction_band_eV": 1.5}]}, "ground_state": {"method": "r²SCAN", "program": "our DFT code", "energy_above_hull_meV_per_atom": 11, "magnetic_order": "none"}, "notes_on_the_results": {"notes": ["As the Fermi level rises through the gap, the defect's charge goes from +1 to −1. (+1/−1) lies 2.85 eV above the valence-band top and 1.50 eV below the conduction-band bottom. It takes more than one electron at once (negative U), and there the charge 0 lies 0.16 eV higher.", "Counting from the valence-band top, the study from r²SCAN's energies, in the same gap, has (+1/−1) at 2.88 eV.", "At a charge of +1, it has 1 Te at 2.12 Å and 2 Sc at 2.21 Å, where O had 1 Te at 1.94 Å and 2 Sc at 2.11 Å. At a charge of −1, it has 2 Sc at 2.03 Å and 1 Te at 2.45 Å, where O had 1 Te at 1.94 Å and 2 Sc at 2.11 Å, and lies 0.4 Å off the site.", "HSE06 often makes so wide a gap too narrow, by a few tenths of an eV or, in the widest, by over 2 eV, so levels may lie further from one edge or both than is given, and one just inside the true gap may be missed.", "The remaining notes are on the crystal's structure and ground state.", "The crystal lies 11 meV per atom above another structure of this formula, one from the Materials Project in space group P321."], "on_the_method": {"known_error": "Twenty donors' levels were 0.13 eV from measured ones on average, but the eight deeper than 0.1 eV were 0.3 off and the worst 1.2."}}, "run_times": {"this_property": ["Our DFT code, r²SCAN single point (18 atoms, 75 k-points): 12 s on 4 vCPUs (Intel Xeon).", "Our DFT code, HSE06 single point with band energies (18 atoms, 32 k-points, bands at 1 k-point): 21 s on 16 vCPUs (AMD EPYC).", "Our DFT code, r²SCAN single point with band energies (18 atoms, 108 k-points, bands at 4 k-points): 21 s on 4 vCPUs (Intel Xeon).", "Our DFT code, r²SCAN DFPT Γ-point phonons, permittivity and Born charges with their ground state (18 atoms, 75 k-points, further k-points of its own for the field's response): 21 s on 16 vCPUs (AMD EPYC).", "pydefect, finite-size charge corrections, 13 runs: 1 to 3 s each on 4 vCPUs (AMD EPYC), summing to 26 s.", "Its runs, timed or not, include those on the perfect crystal, and the semilocal search for the defect's structures."]}}